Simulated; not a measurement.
{"conductor": "CuAl2 (θ phase)", "boundary": "(101)[010] symmetric tilt boundary", "disorientation_deg": 77, "guest": "Sn in place of Al", "series": ["The resistance that guests add to the (101)[010] symmetric tilt boundary of CuAl2 (θ phase)", "The resistance that Sn adds to conductors' grain boundaries"], "method": "Landauer transmission at zero bias between two semi-infinite perfect crystals, from plane-wave PAW DFT in our DFT code, in r²SCAN, PBEsol and LAK (the meta-GGA of Lebeda, Aschebrock and Kümmel), all on one structure. The junction's potential comes from a slab of 81 atoms, with about 15 Å or more of each crystal, k-points that span 38 Å or more, a Gaussian smearing of 0.1 eV and no search for lower electronic states. Each crystal's potential comes from a bulk run of its own. The plane waves fade out smoothly around 450 eV in r²SCAN, 360 eV in PBEsol and 570 eV in LAK. The conductance per area, G, is averaged over the electrons' energies at 300 K, with the atoms at rest, and is summed over 2,132 inequivalent k-points in r²SCAN, which the program refined. With G₁ and G₂ the perfect crystals' ballistic conductances, the specific resistance is 1/G − (1/G₁ + 1/G₂)/2, a formula that takes the arriving electrons' directions to be randomised. 1 fΩ m² is 10⁻¹⁵ Ω m². Those sizes and methods are of the cell with 4.34 guests per nm². The clean boundary has the same cutoffs, in its own repeat.", "structure_found_by": "The clean boundary is flat, ordered and at 0 K. 2,770 trials on interatomic potentials, ranked by the learned potential PET-MAD, proposed its forms, at the crystal's own composition. r²SCAN relaxed the best in a periodic bicrystal, whose boundaries are about 13 Å apart, and this is the lowest that ended soundly, or the simplest that ties with it. It was then set between two perfect crystals at r²SCAN's lattice, which were held at the offset of that bicrystal's grains, and r²SCAN relaxed the 21 Å between them again, in a slab with about 7 Å or more of each. At 1.08 guests per nm², a learned potential proposed the guest's sites, r²SCAN relaxed 5 of them, and the lowest sound one was taken. Each denser cell starts from that site in a smaller repeat, with no new search, so it needn't be the lowest form at its coverage, and whether it would form wasn't calculated. Every cell was relaxed as a bicrystal with guests at one of its two boundaries, whose grains could part and slide, and then between perfect crystals as the clean one was. The guests are an ordered array, and not a random one. The dilute guest had no moment over 0.1 μB, so no cell has spin.", "tests": "On 15 ordered grain boundaries in 11 conductors, 25 Å of each crystal in the slab changed the resistance by at most 0.5%. Relaxing a region about 10 Å thicker around each of those boundaries changed its resistance by at most 2%. As a second code, SIESTA with TBtrans repeated 200 of our smaller ordered boundaries in PBEsol, on the same structures and by the same formula. Of those, 95 had a guest, and 183 were drawn at random. It gave no result on 2 more. Our DFT code's whole resistance differed from SIESTA's by a median 1.3%, and by at most 20%. In seven null tests, in which the guest was the host's own atom in a shaken supercell, the resistance came within 1.5% of the clean boundary's, and our margin for a real change is twice that. Without the refined run, what the guests add in the main method moved by a median 0.2% of the clean boundary's resistance, and by at most 3%, in 51 cells of 19 cases. A null test at copper's coherent twin was then 3.6% off, so without that run the margin is 7% at a boundary that reflects under a tenth.", "lab_check": "We found no usable measurement of what a known amount of an impurity adds to a boundary's resistance. On elemental metals' clean boundaries this method missed its lab check, as in earlier studies, since real polycrystals resisted up to several times as much.", "the_dilute_site": {"about": "In r²SCAN, PBEsol and RPBE, on r²SCAN's structures, scaled to each method's lattice, at a fixed length and at 0 K. A negative energy favours the boundary over the guest's lowest such site in the bulk. In 20 tests, twice the area moved such an energy by about 0.04 eV on average (3 to 6% of the mean size), and by 0.2 eV at most. The lab check above isn't of these energies.", "sort": "in place of Al", "distance_from_the_boundary's_plane_A": 0.01, "segregation_energy_eV": {"r²SCAN": -0.38, "PBEsol": -0.32, "RPBE": -0.33}}, "by_coverage": [{"guests_per_nm2": 1.08, "guests'_spacing_along_their_rows_and_between_those_A": [9.8, 9.5], "doubts": ["Some of these results are doubtful; see the notes after them."], "results": {"r²SCAN": {"specific_resistance_fOhm_m2": 0.696, "conductance_per_fOhm_m2": 0.5811, "perfect_crystal's_ballistic_conductance_per_fOhm_m2": 0.976, "percent_of_channels_reflected": 40.5, "program's_estimate_of_the_k_sum's_error_in_the_conductance_percent": 0.7}, "PBEsol": {"specific_resistance_fOhm_m2": 0.658, "conductance_per_fOhm_m2": 0.6072, "perfect_crystal's_ballistic_conductance_per_fOhm_m2": 1.01, "percent_of_channels_reflected": 40.0, "program's_estimate_of_the_k_sum's_error_in_the_conductance_percent": 0.6}, "LAK": {"specific_resistance_fOhm_m2": 0.707, "conductance_per_fOhm_m2": 0.5707, "perfect_crystal's_ballistic_conductance_per_fOhm_m2": 0.957, "percent_of_channels_reflected": 40.3, "program's_estimate_of_the_k_sum's_error_in_the_conductance_percent": 0.7}}, "clean_boundary's_specific_resistance_fOhm_m2": {"r²SCAN": 0.669, "PBEsol": 0.637, "LAK": 0.677}, "added_resistance_fOhm_m2": {"r²SCAN": 0.028, "PBEsol": 0.021, "LAK": 0.03}, "added_as_percent_of_the_clean": {"r²SCAN": 4, "PBEsol": 3, "LAK": 4}, "agreement": "All 3 methods with a value have it raise the resistance, by 3% to 4%.", "in_r²SCAN": {"guest's_neighbours_within_1.25_times_its_shortest_bonds_A": {"Cu": [2.56, 2.63, 2.83, 2.83], "Al": [2.97, 2.97, 3.13, 3.18, 3.18, 3.22]}, "widening_over_the_clean_boundary_A": 0.06, "grains'_slide_from_the_start_A": 0.0, "largest_change_in_a_distance_under_3.5_A_from_the_start_A": 0.03, "guest's_Bader_charge_e": "left out, as the program doubted its basins"}, "notes_on_the_results": {"doubts": ["In r²SCAN and PBEsol and LAK this cell or the clean one lacks the second, refined self-consistent run, so their difference is less sure."]}}, {"guests_per_nm2": 4.34, "guests'_spacing_along_their_rows_and_between_those_A": [4.9, 4.7], "doubts": ["Some of these results are doubtful; see the notes after them."], "results": {"r²SCAN": {"specific_resistance_fOhm_m2": 0.756, "conductance_per_fOhm_m2": 0.5616, "perfect_crystal's_ballistic_conductance_per_fOhm_m2": 0.976, "percent_of_channels_reflected": 42.5, "program's_estimate_of_the_k_sum's_error_in_the_conductance_percent": 0.6}, "PBEsol": {"specific_resistance_fOhm_m2": 0.706, "conductance_per_fOhm_m2": 0.5903, "perfect_crystal's_ballistic_conductance_per_fOhm_m2": 1.01, "percent_of_channels_reflected": 41.7, "program's_estimate_of_the_k_sum's_error_in_the_conductance_percent": 0.7}, "LAK": {"specific_resistance_fOhm_m2": 0.77, "conductance_per_fOhm_m2": 0.5508, "perfect_crystal's_ballistic_conductance_per_fOhm_m2": 0.956, "percent_of_channels_reflected": 42.4, "program's_estimate_of_the_k_sum's_error_in_the_conductance_percent": 0.6}}, "clean_boundary's_specific_resistance_fOhm_m2": {"r²SCAN": 0.669, "PBEsol": 0.637, "LAK": 0.677}, "added_resistance_fOhm_m2": {"r²SCAN": 0.088, "PBEsol": 0.068, "LAK": 0.093}, "added_as_percent_of_the_clean": {"r²SCAN": 13, "PBEsol": 11, "LAK": 14}, "agreement": "All 3 methods with a value have it raise the resistance, by 11% to 14%.", "in_r²SCAN": {"guest's_neighbours_within_1.25_times_its_shortest_bonds_A": {"Cu": [2.53, 2.58, 2.83, 2.83], "Al": [2.98, 2.99, 2.99, 3.02, 3.17, 3.17]}, "widening_over_the_clean_boundary_A": 0.25, "grains'_slide_from_the_start_A": 0.01, "largest_change_in_a_distance_under_3.5_A_from_the_start_A": 0.21, "guest's_Bader_charge_e": -0.18}, "notes_on_the_results": {"doubts": ["In r²SCAN and PBEsol and LAK this cell or the clean one lacks the second, refined self-consistent run, so their difference is less sure."]}}], "the_boundary": {"about": "In r²SCAN, for the clean boundary in the periodic bicrystal. A bond joins unlike atoms within 3.2 Å. An atom is disturbed if its neighbours lie, as a root mean square, over a tenth of the shortest bond from their places in either grain. So small an energy is sensitive to the k-points. ", "lattice_constants_A": [6.001, 6.001, 4.8], "energy_J_m2": 0.232, "excess_volume_A3_per_A2": 0.16, "repeat's_area_A2": 23.1, "the_boundary's_plane_is": "a mirror", "disturbed_atoms_per_nm2": 13.0, "net_bonds_missing_per_nm2": 0.0, "shortest_distances_A": {"bicrystal": {"Al–Al": 2.66, "Al–Cu": 2.4, "Cu–Cu": 2.41}, "bulk": {"Al–Al": 2.7, "Al–Cu": 2.56, "Cu–Cu": 2.4}}}, "structure_at_4.34_guests_per_nm2": {"guest's_place_among_the_atoms_between_counted_from_0": 15, "repeat_in_the_plane_A": [[3.0007, 3.8423, 0.0], [-3.0007, 3.8423, 0.0]], "lower_crystal": {"fills_the_heights_below_A": 2.894, "vectors_A": [[3.0007, 3.8423, 0.0], [-3.0007, 3.8423, 0.0], [0.0, 2.9978, 3.7484]], "atoms_A": [["Cu", 3.007, 5.435, 3.831], ["Cu", 3.007, 6.933, 5.705], ["Al", 6.963, 3.939, 3.491], ["Al", 2.051, 4.587, 6.045], ["Al", 3.963, 3.088, 4.171], ["Al", 5.052, 5.438, 5.365]]}, "atoms_between_A": [["Al", 0.967, 3.93, 3.486], ["Cu", 0.007, 1.588, 3.823], ["Al", -2.039, 3.088, 4.177], ["Al", -0.95, 5.429, 5.369], ["Cu", 0.015, 3.082, 5.698], ["Al", 2.063, 4.574, 6.037], ["Al", -2.022, 3.081, 7.232], ["Cu", 0.023, 4.585, 7.571], ["Al", 0.971, 2.23, 7.91], ["Al", 2.066, 4.584, 9.095], ["Cu", 0.011, 6.084, 9.468], ["Al", -0.964, 3.744, 9.763], ["Al", 0.912, 2.228, 10.9], ["Cu", 0.001, 7.602, 11.376], ["Al", 0.949, 5.221, 11.641], ["Sn", -1.019, 3.803, 13.397], ["Al", 1.881, 2.943, 13.397], ["Cu", -0.139, 1.43, 13.397], ["Al", 0.949, 5.221, 15.152], ["Cu", 0.001, 7.603, 15.417], ["Al", 0.912, 2.229, 15.893], ["Al", -0.964, 3.745, 17.03], ["Cu", 0.012, 6.086, 17.325], ["Al", 2.066, 4.585, 17.698], ["Al", 0.972, 2.231, 18.883], ["Cu", 0.023, 4.587, 19.222], ["Al", -2.021, 3.083, 19.561], ["Al", 2.064, 4.576, 20.757], ["Cu", 0.016, 3.083, 21.096], ["Al", -0.949, 5.431, 21.424], ["Al", -2.038, 3.089, 22.616], ["Cu", 0.008, 1.59, 22.97], ["Al", 0.968, 3.932, 23.307]], "upper_crystal": {"fills_the_heights_above_A": 23.899, "vectors_A": [[-3.0007, -3.8423, 0.0], [3.0007, -3.8423, 0.0], [0.0, -2.9978, 3.7484]], "atoms_A": [["Cu", 6.009, 3.093, 21.088], ["Cu", 6.009, 1.594, 22.962], ["Al", 2.053, 4.589, 20.748], ["Al", 6.965, 3.941, 23.302], ["Al", 5.054, 5.44, 21.428], ["Al", 3.964, 3.09, 22.622]]}}, "run_times": ["r²SCAN relaxation between two leads, in our DFT code (57 atoms): 10 s on one H200.", "r²SCAN relaxation of a bicrystal and its third vector, in our DFT code (168 atoms): 153 s on 32 vCPUs (Intel Xeon).", "r²SCAN relaxation of a bicrystal and its third vector, in our DFT code (168 atoms): 11 s on one H200.", "r²SCAN relaxation between two leads, in our DFT code (228 atoms): 21 s on one H100.", "r²SCAN transmission in our DFT code, 2 runs (81 to 324 atoms): 95 to 431 s each on one H100.", "PBEsol transmission in our DFT code, 2 runs (81 to 324 atoms): 72 to 362 s each on one H100.", "LAK transmission in our DFT code, 2 runs (81 to 324 atoms): 114 to 607 s each on one H100.", "r²SCAN transmission in our DFT code (81 atoms): 820 s on 32 vCPUs (Intel Xeon).", "PBEsol transmission in our DFT code (81 atoms): 2,052 s on 32 vCPUs (Intel Xeon).", "LAK transmission in our DFT code (81 atoms): 1,171 s on 32 vCPUs (AMD EPYC).", "r²SCAN relaxation of a bicrystal and its third vector, in our DFT code, 2 runs (42 atoms): 17 to 26 s each on 16 vCPUs (AMD EPYC).", "r²SCAN relaxation between two leads, in our DFT code (57 atoms): 131 s on 32 vCPUs (Intel Xeon)."]}